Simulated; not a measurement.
{"formula": "IrZn2", "space_group": "P4/mmm", "property": "Bader charges", "method": {"name": "r²SCAN, with Bader's analysis of the density", "program": "our DFT code", "known_error": "In our tests on over 100 crystals, our DFT code's and VASP's mean charges of an element differed by 0.01 e in the median, and by about 0.3 e at most, in perchlorates, where our DFT code's match a calculation with all the electrons."}, "notes": ["A Bader charge is not an oxidation state: in a salt it's usually smaller, and in an alloy it also counts how the atoms share the space.", "Our own script averages the atoms' charges, and gives any maximum of the density on a bond between two like atoms of a non-metal or metalloid to those atoms.", "Electrons between the atoms, as in an electride, count as an atom's unless the density has a maximum there.", "The values leave out spin–orbit coupling."], "caution": "The crystal's structure or ground state is in some doubt; see the notes after the results.", "values": {"mean_charges_e": {"Ir": -0.92, "Zn": 0.46}, "mean_basin_volumes_Å3": {"Ir": 21.1, "Zn": 14.5}}, "structure": {"cell": {"a": 4.222, "c": 2.814}, "sites": [["Ir", "1a", 0, 0, 0], ["Zn", "2e", 0, 0.5, 0.5]], "relaxed_in": "r²SCAN", "starting_structure": "a calculated one, made by putting other elements into a structure from the Materials Project or the Crystallography Open Database and relaxing it with the learned potential PET-OMat"}, "ground_state": {"method": "r²SCAN", "program": "our DFT code", "energy_above_hull_meV_per_atom": 28, "magnetic_order": "none"}, "notes_on_the_results": {"notes": ["The remaining notes are on the crystal's structure and ground state.", "Another structure of this formula, one from OQMD in space group Cmcm, lies 22 meV per atom below the crystal."]}, "run_times": {"this_property": ["Our DFT code, r²SCAN single point with Bader charges (3 atoms, 4,114 k-points): 14 s on 4 vCPUs (AMD EPYC)."]}}